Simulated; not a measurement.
{"series": "dissociative adsorption, as the cover of the other sites changes (reaction: AsH₃(g) → AsH₂* + H*; crystal: Ge; face: (001)-2×1; at the two atoms of one dimer (bare Ge and bare Sn))", "what_changes": "the cover of the other sites", "about": "These values are gathered from the members' own records, and the series may have further members that aren't given here. A pair of members is compared in the methods that have both. The methods disagree on it if two put it in opposite orders, each by more than any stated margin, and it's otherwise too close to tell if one is within that margin. Signs are counted likewise. A percentage is null where the mean size is within the margin. Agreement between methods doesn't show that they're right.", "quantities": [{"quantity": "the barrier from the lowest earlier minimum on the surface to the saddle, in eV", "methods_and_checks": [{"for": ["H"], "about": "Plane-wave PAW DFT on slabs in the DFT code, with no zero-point terms. A learned potential proposed the structures, r²SCAN+rVV10 converged them, and any other method is a single point on those. This sort of step missed our check against measurements. Against 3 measured activation energies of hydrides' and HCl's sticking on Si(001) and Ge(001), with zero-point terms added and the lowest of our mechanisms for each, r²SCAN+rVV10 was off by 0.33 eV on average (98% of their mean size), and too low in each. On the same structures the error was 0.26 eV (77%) in HSE06-D3(BJ), 0.21 eV (62%) in rev-vdW-DF2, 0.19 eV (57%) in RPBE. An apparent activation energy of sticking is only a rough measure of the saddle's energy from the gas. RPBE has no dispersion term, so can put a state that dispersion binds, as it does a large adsorbed molecule, far too high. The methods' agreement is therefore also counted without it. A value “on a cluster” is a hybrid's on the slab, corrected to the named method on a cluster that is cut from it, and so isn't independent of that hybrid's."}, {"for": ["none"], "about": "Plane-wave PAW DFT on slabs in the DFT code, with no zero-point terms. A learned potential proposed the structures, r²SCAN+rVV10 converged them, and any other method is a single point on those. This sort of step missed our check against measurements. Against 3 measured activation energies of hydrides' and HCl's sticking on Si(001) and Ge(001), with zero-point terms added and the lowest of our mechanisms for each, r²SCAN+rVV10 was off by 0.33 eV on average (98% of their mean size), and too low in each. On the same structures the error was 0.26 eV (77%) in HSE06-D3(BJ), 0.21 eV (62%) in rev-vdW-DF2, 0.19 eV (57%) in RPBE. An apparent activation energy of sticking is only a rough measure of the saddle's energy from the gas. RPBE has no dispersion term, so can put a state that dispersion binds, as it does a large adsorbed molecule, far too high. The methods' agreement is therefore also counted without it."}], "members": [{"member": "H", "note": "Its own record lists a doubt. Its reaction energy is for the product in which AsH₂ goes to the Sn atom and H to the Ge atom, and its other values are for a path on which AsH₂ goes to the Ge atom and H to the Sn atom.", "r²SCAN+rVV10": 0.79, "HSE06-D3(BJ)": 0.92, "rev-vdW-DF2": 0.83, "RPBE": 0.81, "ωB97M-V on a cluster": 1.17}, {"member": "none", "note": "Its reaction energy is for the product in which AsH₂ goes to the Sn atom and H to the Ge atom, and its other values are for a path on which AsH₂ goes to the Ge atom and H to the Sn atom.", "r²SCAN+rVV10": 0.9, "HSE06-D3(BJ)": 1.04, "rev-vdW-DF2": 0.91, "RPBE": 0.89}], "agreement": {"margin": 0.03, "all methods but RPBE and ωB97M-V on a cluster": {"on_each_member's_sign": {"agree": 2, "disagree": 0}, "on_each_pair's_order": {"agree": 1, "disagree": 0}}, "all methods": {"on_each_member's_sign": {"agree": 2, "disagree": 0}, "on_each_pair's_order": {"agree": 1, "disagree": 0}}, "HSE06-D3(BJ) against r²SCAN+rVV10": {"on_each_member's_sign": {"agree": 2, "disagree": 0}, "on_each_pair's_order": {"agree": 1, "disagree": 0}, "mean_difference": 0.135, "mean_absolute_difference_as_percent_of_the_mean_size": 16.0, "mean_absolute_difference_in_changes_between_members_as_percent_of_their_mean_size": 9.1}, "rev-vdW-DF2 against r²SCAN+rVV10": {"on_each_member's_sign": {"agree": 2, "disagree": 0}, "on_each_pair's_order": {"agree": 1, "disagree": 0}, "mean_difference": 0.025, "mean_absolute_difference_as_percent_of_the_mean_size": 3.0, "mean_absolute_difference_in_changes_between_members_as_percent_of_their_mean_size": 27.3}, "RPBE against r²SCAN+rVV10": {"on_each_member's_sign": {"agree": 2, "disagree": 0}, "on_each_pair's_order": {"agree": 1, "disagree": 0}, "mean_difference": 0.005, "mean_absolute_difference_as_percent_of_the_mean_size": 1.8, "mean_absolute_difference_in_changes_between_members_as_percent_of_their_mean_size": 27.3}}}, {"quantity": "the largest rise on the whole way from the reactants to the products, any desorption included, in eV", "methods_and_checks": [{"for": ["H"], "about": "Plane-wave PAW DFT on slabs in the DFT code, with no zero-point terms. A learned potential proposed the structures, r²SCAN+rVV10 converged them, and any other method is a single point on those. This sort of step missed our check against measurements. Against 3 measured activation energies of hydrides' and HCl's sticking on Si(001) and Ge(001), with zero-point terms added and the lowest of our mechanisms for each, r²SCAN+rVV10 was off by 0.33 eV on average (98% of their mean size), and too low in each. On the same structures the error was 0.26 eV (77%) in HSE06-D3(BJ), 0.21 eV (62%) in rev-vdW-DF2, 0.19 eV (57%) in RPBE. An apparent activation energy of sticking is only a rough measure of the saddle's energy from the gas. RPBE has no dispersion term, so can put a state that dispersion binds, as it does a large adsorbed molecule, far too high. The methods' agreement is therefore also counted without it. A value “on a cluster” is a hybrid's on the slab, corrected to the named method on a cluster that is cut from it, and so isn't independent of that hybrid's."}, {"for": ["none"], "about": "Plane-wave PAW DFT on slabs in the DFT code, with no zero-point terms. A learned potential proposed the structures, r²SCAN+rVV10 converged them, and any other method is a single point on those. This sort of step missed our check against measurements. Against 3 measured activation energies of hydrides' and HCl's sticking on Si(001) and Ge(001), with zero-point terms added and the lowest of our mechanisms for each, r²SCAN+rVV10 was off by 0.33 eV on average (98% of their mean size), and too low in each. On the same structures the error was 0.26 eV (77%) in HSE06-D3(BJ), 0.21 eV (62%) in rev-vdW-DF2, 0.19 eV (57%) in RPBE. An apparent activation energy of sticking is only a rough measure of the saddle's energy from the gas. RPBE has no dispersion term, so can put a state that dispersion binds, as it does a large adsorbed molecule, far too high. The methods' agreement is therefore also counted without it."}], "members": [{"member": "H", "note": "Its own record lists a doubt. Its reaction energy is for the product in which AsH₂ goes to the Sn atom and H to the Ge atom, and its other values are for a path on which AsH₂ goes to the Ge atom and H to the Sn atom.", "r²SCAN+rVV10": 0.79, "HSE06-D3(BJ)": 0.92, "rev-vdW-DF2": 0.83, "RPBE": 0.81, "ωB97M-V on a cluster": 1.17}, {"member": "none", "note": "Its reaction energy is for the product in which AsH₂ goes to the Sn atom and H to the Ge atom, and its other values are for a path on which AsH₂ goes to the Ge atom and H to the Sn atom.", "r²SCAN+rVV10": 0.9, "HSE06-D3(BJ)": 1.04, "rev-vdW-DF2": 0.91, "RPBE": 0.89}], "agreement": {"margin": 0.03, "all methods but RPBE and ωB97M-V on a cluster": {"on_each_member's_sign": {"agree": 2, "disagree": 0}, "on_each_pair's_order": {"agree": 1, "disagree": 0}}, "all methods": {"on_each_member's_sign": {"agree": 2, "disagree": 0}, "on_each_pair's_order": {"agree": 1, "disagree": 0}}, "HSE06-D3(BJ) against r²SCAN+rVV10": {"on_each_member's_sign": {"agree": 2, "disagree": 0}, "on_each_pair's_order": {"agree": 1, "disagree": 0}, "mean_difference": 0.135, "mean_absolute_difference_as_percent_of_the_mean_size": 16.0, "mean_absolute_difference_in_changes_between_members_as_percent_of_their_mean_size": 9.1}, "rev-vdW-DF2 against r²SCAN+rVV10": {"on_each_member's_sign": {"agree": 2, "disagree": 0}, "on_each_pair's_order": {"agree": 1, "disagree": 0}, "mean_difference": 0.025, "mean_absolute_difference_as_percent_of_the_mean_size": 3.0, "mean_absolute_difference_in_changes_between_members_as_percent_of_their_mean_size": 27.3}, "RPBE against r²SCAN+rVV10": {"on_each_member's_sign": {"agree": 2, "disagree": 0}, "on_each_pair's_order": {"agree": 1, "disagree": 0}, "mean_difference": 0.005, "mean_absolute_difference_as_percent_of_the_mean_size": 1.8, "mean_absolute_difference_in_changes_between_members_as_percent_of_their_mean_size": 27.3}}}, {"quantity": "the saddle's energy from the gas, in eV", "methods_and_checks": [{"for": ["H"], "about": "Plane-wave PAW DFT on slabs in the DFT code, with no zero-point terms. A learned potential proposed the structures, r²SCAN+rVV10 converged them, and any other method is a single point on those. This sort of step missed our check against measurements. Against 3 measured activation energies of hydrides' and HCl's sticking on Si(001) and Ge(001), with zero-point terms added and the lowest of our mechanisms for each, r²SCAN+rVV10 was off by 0.33 eV on average (98% of their mean size), and too low in each. On the same structures the error was 0.26 eV (77%) in HSE06-D3(BJ), 0.21 eV (62%) in rev-vdW-DF2, 0.19 eV (57%) in RPBE. An apparent activation energy of sticking is only a rough measure of the saddle's energy from the gas. RPBE has no dispersion term, so can put a state that dispersion binds, as it does a large adsorbed molecule, far too high. The methods' agreement is therefore also counted without it. A value “on a cluster” is a hybrid's on the slab, corrected to the named method on a cluster that is cut from it, and so isn't independent of that hybrid's."}, {"for": ["none"], "about": "Plane-wave PAW DFT on slabs in the DFT code, with no zero-point terms. A learned potential proposed the structures, r²SCAN+rVV10 converged them, and any other method is a single point on those. This sort of step missed our check against measurements. Against 3 measured activation energies of hydrides' and HCl's sticking on Si(001) and Ge(001), with zero-point terms added and the lowest of our mechanisms for each, r²SCAN+rVV10 was off by 0.33 eV on average (98% of their mean size), and too low in each. On the same structures the error was 0.26 eV (77%) in HSE06-D3(BJ), 0.21 eV (62%) in rev-vdW-DF2, 0.19 eV (57%) in RPBE. An apparent activation energy of sticking is only a rough measure of the saddle's energy from the gas. RPBE has no dispersion term, so can put a state that dispersion binds, as it does a large adsorbed molecule, far too high. The methods' agreement is therefore also counted without it."}], "members": [{"member": "H", "note": "Its own record lists a doubt. Its reaction energy is for the product in which AsH₂ goes to the Sn atom and H to the Ge atom, and its other values are for a path on which AsH₂ goes to the Ge atom and H to the Sn atom.", "r²SCAN+rVV10": -0.01, "HSE06-D3(BJ)": -0.03, "rev-vdW-DF2": 0.19, "RPBE": 0.59, "ωB97M-V on a cluster": 0.3}, {"member": "none", "note": "Its reaction energy is for the product in which AsH₂ goes to the Sn atom and H to the Ge atom, and its other values are for a path on which AsH₂ goes to the Ge atom and H to the Sn atom.", "r²SCAN+rVV10": 0.03, "HSE06-D3(BJ)": 0.02, "rev-vdW-DF2": 0.25, "RPBE": 0.68}], "agreement": {"margin": 0.03, "all methods but RPBE and ωB97M-V on a cluster": {"on_each_member's_sign": {"agree": 0, "disagree": 0, "too_close_to_tell": 2}, "on_each_pair's_order": {"agree": 1, "disagree": 0}}, "all methods": {"on_each_member's_sign": {"agree": 0, "disagree": 0, "too_close_to_tell": 2}, "on_each_pair's_order": {"agree": 1, "disagree": 0}}, "HSE06-D3(BJ) against r²SCAN+rVV10": {"on_each_member's_sign": {"agree": 0, "disagree": 0, "too_close_to_tell": 2}, "on_each_pair's_order": {"agree": 1, "disagree": 0}, "mean_difference": -0.015, "mean_absolute_difference_as_percent_of_the_mean_size": null, "mean_absolute_difference_in_changes_between_members_as_percent_of_their_mean_size": 25.0}, "rev-vdW-DF2 against r²SCAN+rVV10": {"on_each_member's_sign": {"agree": 0, "disagree": 0, "too_close_to_tell": 2}, "on_each_pair's_order": {"agree": 1, "disagree": 0}, "mean_difference": 0.21, "mean_absolute_difference_as_percent_of_the_mean_size": null, "mean_absolute_difference_in_changes_between_members_as_percent_of_their_mean_size": 50.0}, "RPBE against r²SCAN+rVV10": {"on_each_member's_sign": {"agree": 0, "disagree": 0, "too_close_to_tell": 2}, "on_each_pair's_order": {"agree": 1, "disagree": 0}, "mean_difference": 0.625, "mean_absolute_difference_as_percent_of_the_mean_size": null, "mean_absolute_difference_in_changes_between_members_as_percent_of_their_mean_size": 125.0}}}, {"quantity": "the adsorption energy, in eV", "methods_and_checks": [{"for": ["H"], "about": "Plane-wave PAW DFT on slabs in the DFT code, with no zero-point terms. A learned potential proposed the structures, r²SCAN+rVV10 converged them, and any other method is a single point on those. This sort of step missed our check against measurements. Against 3 measured activation energies of hydrides' and HCl's sticking on Si(001) and Ge(001), with zero-point terms added and the lowest of our mechanisms for each, r²SCAN+rVV10 was off by 0.33 eV on average (98% of their mean size), and too low in each. On the same structures the error was 0.26 eV (77%) in HSE06-D3(BJ), 0.21 eV (62%) in rev-vdW-DF2, 0.19 eV (57%) in RPBE. An apparent activation energy of sticking is only a rough measure of the saddle's energy from the gas. RPBE has no dispersion term, so can put a state that dispersion binds, as it does a large adsorbed molecule, far too high. The methods' agreement is therefore also counted without it. A value “on a cluster” is a hybrid's on the slab, corrected to the named method on a cluster that is cut from it, and so isn't independent of that hybrid's."}, {"for": ["none"], "about": "Plane-wave PAW DFT on slabs in the DFT code, with no zero-point terms. A learned potential proposed the structures, r²SCAN+rVV10 converged them, and any other method is a single point on those. This sort of step missed our check against measurements. Against 3 measured activation energies of hydrides' and HCl's sticking on Si(001) and Ge(001), with zero-point terms added and the lowest of our mechanisms for each, r²SCAN+rVV10 was off by 0.33 eV on average (98% of their mean size), and too low in each. On the same structures the error was 0.26 eV (77%) in HSE06-D3(BJ), 0.21 eV (62%) in rev-vdW-DF2, 0.19 eV (57%) in RPBE. An apparent activation energy of sticking is only a rough measure of the saddle's energy from the gas. RPBE has no dispersion term, so can put a state that dispersion binds, as it does a large adsorbed molecule, far too high. The methods' agreement is therefore also counted without it."}], "members": [{"member": "H", "note": "Its own record lists a doubt. Its reaction energy is for the product in which AsH₂ goes to the Sn atom and H to the Ge atom, and its other values are for a path on which AsH₂ goes to the Ge atom and H to the Sn atom.", "r²SCAN+rVV10": -0.79, "HSE06-D3(BJ)": -0.95, "rev-vdW-DF2": -0.63, "RPBE": -0.21, "ωB97M-V on a cluster": -0.87}, {"member": "none", "note": "Its reaction energy is for the product in which AsH₂ goes to the Sn atom and H to the Ge atom, and its other values are for a path on which AsH₂ goes to the Ge atom and H to the Sn atom.", "r²SCAN+rVV10": -0.87, "HSE06-D3(BJ)": -1.02, "rev-vdW-DF2": -0.65, "RPBE": -0.21}], "agreement": {"margin": 0.03, "all methods but RPBE and ωB97M-V on a cluster": {"on_each_member's_sign": {"agree": 2, "disagree": 0}, "on_each_pair's_order": {"agree": 0, "disagree": 0, "too_close_to_tell": 1}}, "all methods": {"on_each_member's_sign": {"agree": 2, "disagree": 0}, "on_each_pair's_order": {"agree": 0, "disagree": 0, "too_close_to_tell": 1}}, "HSE06-D3(BJ) against r²SCAN+rVV10": {"on_each_member's_sign": {"agree": 2, "disagree": 0}, "on_each_pair's_order": {"agree": 1, "disagree": 0}, "mean_difference": -0.155, "mean_absolute_difference_as_percent_of_the_mean_size": 18.7, "mean_absolute_difference_in_changes_between_members_as_percent_of_their_mean_size": 12.5}, "rev-vdW-DF2 against r²SCAN+rVV10": {"on_each_member's_sign": {"agree": 2, "disagree": 0}, "on_each_pair's_order": {"agree": 0, "disagree": 0, "too_close_to_tell": 1}, "mean_difference": 0.19, "mean_absolute_difference_as_percent_of_the_mean_size": 22.9, "mean_absolute_difference_in_changes_between_members_as_percent_of_their_mean_size": 75.0}, "RPBE against r²SCAN+rVV10": {"on_each_member's_sign": {"agree": 2, "disagree": 0}, "on_each_pair's_order": {"agree": 0, "disagree": 0, "too_close_to_tell": 1}, "mean_difference": 0.62, "mean_absolute_difference_as_percent_of_the_mean_size": 74.7, "mean_absolute_difference_in_changes_between_members_as_percent_of_their_mean_size": 100.0}}}, {"quantity": "the reaction energy, in eV", "methods_and_checks": [{"for": ["H"], "about": "Plane-wave PAW DFT on slabs in the DFT code, with no zero-point terms. A learned potential proposed the structures, r²SCAN+rVV10 converged them, and any other method is a single point on those. This sort of step missed our check against measurements. Against 3 measured activation energies of hydrides' and HCl's sticking on Si(001) and Ge(001), with zero-point terms added and the lowest of our mechanisms for each, r²SCAN+rVV10 was off by 0.33 eV on average (98% of their mean size), and too low in each. On the same structures the error was 0.26 eV (77%) in HSE06-D3(BJ), 0.21 eV (62%) in rev-vdW-DF2, 0.19 eV (57%) in RPBE. An apparent activation energy of sticking is only a rough measure of the saddle's energy from the gas. RPBE has no dispersion term, so can put a state that dispersion binds, as it does a large adsorbed molecule, far too high. The methods' agreement is therefore also counted without it. A value “on a cluster” is a hybrid's on the slab, corrected to the named method on a cluster that is cut from it, and so isn't independent of that hybrid's."}, {"for": ["none"], "about": "Plane-wave PAW DFT on slabs in the DFT code, with no zero-point terms. A learned potential proposed the structures, r²SCAN+rVV10 converged them, and any other method is a single point on those. This sort of step missed our check against measurements. Against 3 measured activation energies of hydrides' and HCl's sticking on Si(001) and Ge(001), with zero-point terms added and the lowest of our mechanisms for each, r²SCAN+rVV10 was off by 0.33 eV on average (98% of their mean size), and too low in each. On the same structures the error was 0.26 eV (77%) in HSE06-D3(BJ), 0.21 eV (62%) in rev-vdW-DF2, 0.19 eV (57%) in RPBE. An apparent activation energy of sticking is only a rough measure of the saddle's energy from the gas. RPBE has no dispersion term, so can put a state that dispersion binds, as it does a large adsorbed molecule, far too high. The methods' agreement is therefore also counted without it."}], "members": [{"member": "H", "note": "Its own record lists a doubt. Its reaction energy is for the product in which AsH₂ goes to the Sn atom and H to the Ge atom, and its other values are for a path on which AsH₂ goes to the Ge atom and H to the Sn atom.", "r²SCAN+rVV10": -1.7, "HSE06-D3(BJ)": -1.78, "rev-vdW-DF2": -1.31, "RPBE": -1.0}, {"member": "none", "note": "Its reaction energy is for the product in which AsH₂ goes to the Sn atom and H to the Ge atom, and its other values are for a path on which AsH₂ goes to the Ge atom and H to the Sn atom.", "r²SCAN+rVV10": -1.53, "HSE06-D3(BJ)": -1.58, "rev-vdW-DF2": -1.16, "RPBE": -0.84}], "agreement": {"margin": 0.03, "all methods but RPBE": {"on_each_member's_sign": {"agree": 2, "disagree": 0}, "on_each_pair's_order": {"agree": 1, "disagree": 0}}, "all methods": {"on_each_member's_sign": {"agree": 2, "disagree": 0}, "on_each_pair's_order": {"agree": 1, "disagree": 0}}, "HSE06-D3(BJ) against r²SCAN+rVV10": {"on_each_member's_sign": {"agree": 2, "disagree": 0}, "on_each_pair's_order": {"agree": 1, "disagree": 0}, "mean_difference": -0.065, "mean_absolute_difference_as_percent_of_the_mean_size": 4.0, "mean_absolute_difference_in_changes_between_members_as_percent_of_their_mean_size": 17.6}, "rev-vdW-DF2 against r²SCAN+rVV10": {"on_each_member's_sign": {"agree": 2, "disagree": 0}, "on_each_pair's_order": {"agree": 1, "disagree": 0}, "mean_difference": 0.38, "mean_absolute_difference_as_percent_of_the_mean_size": 23.5, "mean_absolute_difference_in_changes_between_members_as_percent_of_their_mean_size": 11.8}, "RPBE against r²SCAN+rVV10": {"on_each_member's_sign": {"agree": 2, "disagree": 0}, "on_each_pair's_order": {"agree": 1, "disagree": 0}, "mean_difference": 0.695, "mean_absolute_difference_as_percent_of_the_mean_size": 43.0, "mean_absolute_difference_in_changes_between_members_as_percent_of_their_mean_size": 5.9}}}]}